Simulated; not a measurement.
{"formula": "Ti4CoRh", "space_group": "P4/mmm", "property": "magnetic moments under pressure", "method": {"name": "r²SCAN, from cells of slightly less and more volume with the shape and atoms relaxed, at 0 K", "program": "dft", "known_error": "In our tests of r²SCAN on three strongly magnetic metals, the net moment's fall with pressure was within 12% of the measured one in two of them, but three times too small in YFe₂, and in 29 crystals whose d ln m/d ln V was 1 or more, another meta-GGA found no magnetic order in half, and typically differed by a factor of two in the rest."}, "notes": ["The remaining notes are on the crystal's structure and ground state.", "r²SCAN puts the magnetic metals Cr, Fe and Co too low in energy beside many of their compounds, so one that has been made can seem unstable, most of all where that element is among its competing phases.", "r²SCAN can give a metal moments that are too large, or that the real one lacks, and can choose the wrong order."], "caution": "The crystal's structure or ground state is in some doubt; see the notes after the results.", "structure": {"cell": {"a": 3.03, "c": 9.687}, "sites": [["Ti", "2g", 0, 0, 0.3359], ["Ti", "2h", 0.5, 0.5, 0.1527], ["Co", "1a", 0, 0, 0], ["Rh", "1d", 0.5, 0.5, 0.5]], "relaxed_in": "r²SCAN", "starting_structure": "a calculated one from the Open Quantum Materials Database"}, "values": {"log_moment_slope_with_log_volume": 2.38, "hydrostatic_bulk_modulus_GPa": 155}, "ground_state": {"method": "r²SCAN", "program": "dft", "energy_above_hull_meV_per_atom": 13, "magnetic_order": "antiferromagnetic", "kind_of_order_is_decided_in_this_method": false}, "notes_on_the_results": {"notes": ["With 2% less and more volume (steps of 0.02 in ln V), and the shape and atoms relaxed, in the same magnetic order, the pressure changes by +3.22 and −2.96 GPa, which is a bulk modulus of 155 GPa. Each 1% of volume changes a by 0.31% and c by 0.38%.", "The integral of the spin density's size, which is 0.34 μB per atom, changes by −4.76% when squeezed and by +4.77% when stretched, so d ln m/d ln V is 2.38.", "The remaining notes are on the crystal's structure and ground state.", "The magnetic order is undecided, since the lowest states are too close to rank with confidence."]}, "run_times": {"this_property": ["r²SCAN relaxation in a fixed cell, 5 runs (12 atoms, 512 k-points, spin-polarised): from 18 s (1 step) to 40 s (3 steps) on 16 vCPUs (AMD EPYC), summing to 2.3 min."]}}